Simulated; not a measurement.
{"formula": "AgIn5Te4Se4", "space_group": "P-42m", "property": "electric field gradients and quadrupole couplings", "method": {"name": "r²SCAN+rVV10", "program": "dft", "known_error": "In our tests on 74 crystals, 83 quadrupole couplings of various elements lay typically 10% from the measured ones, and within 25% four times in five, though small ones can be far off."}, "notes": ["The gradients are for atoms at rest. Vzz is the tensor's principal value of largest size. A coupling is the size of eQVzz/h, for the isotope's tabulated quadrupole moment Q (Stone, IAEA, INDC(NDS)-0833, 2021). A site's number counts its element's sites in the structure's order.", "Spin–orbit coupling is left out, which can move the gradients at and beside In and Te. In our tests it moved some heavy elements' by next to nothing, and Bi's in Bi₂Se₃ by over half.", "The remaining notes are on the crystal's structure and ground state.", "r²SCAN+rVV10 puts Cu's and Ag's filled d levels too high, so such a compound's gap is typically 0.6 to 1.1 eV too narrow, and can close."], "values": {"sites": {"Ag": {"Vzz_1e21_V_per_m2": -1.21, "asymmetry": 0.0}, "In1": {"Vzz_1e21_V_per_m2": 4.86, "asymmetry": 0.0, "Vzz_axis": "along c", "isotope": "115In", "quadrupole_coupling_size_MHz": 90.7, "highest_NQR_line_MHz": 15.1}, "In2": {"Vzz_1e21_V_per_m2": -7.34, "asymmetry": 0.61, "Vzz_axis": "at right angles to c", "isotope": "115In", "quadrupole_coupling_size_MHz": 137, "highest_NQR_line_MHz": 22.1}, "Te": {"Vzz_1e21_V_per_m2": -39.5, "asymmetry": 0.22}, "Se": {"Vzz_1e21_V_per_m2": -16.1, "asymmetry": 0.02}}}, "structure": {"cell": {"a": 6.08, "c": 11.983}, "sites": [["Ag", "1a", 0, 0, 0], ["In", "1b", 0.5, 0.5, 0.5], ["In", "4m", 0, 0.5, 0.2634], ["Te", "4n", 0.2735, 0.2735, 0.1215], ["Se", "4n", 0.2318, 0.2318, 0.6023]], "relaxed_in": "r²SCAN+rVV10", "starting_structure": "a calculated one, made by putting other elements into a structure from the Materials Project or the Crystallography Open Database and relaxing it with the learned potential PET-OMat"}, "ground_state": {"method": "r²SCAN+rVV10", "program": "dft", "energy_above_hull_meV_per_atom": 11, "magnetic_order": "none"}, "notes_on_the_results": {"notes": ["By Löwdin's projections, In1's p orbital along the axis of Vzz holds 0.50 electrons, and the two across it 0.53 each on average; In2's p orbital along the axis of Vzz holds 0.60 electrons, and the two across it 0.53 each on average. These counts move charge from anions to cations, so they compare only between sites with like neighbours, and to about 0.03 electron. In our tests an imbalance of under 0.2 electron followed the gradient poorly."]}, "run_times": {"this_property": ["r²SCAN+rVV10 single point with electric field gradients (14 atoms, 100 k-points): 41 s on 4 vCPUs (AMD EPYC).", "r²SCAN+rVV10 single point (14 atoms, 100 k-points): 37 s on 4 vCPUs (AMD EPYC).", "Together these used 5.2 vCPU-minutes."]}}